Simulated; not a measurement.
{"formula": "Ba4HfO6", "space_group": "R-3c", "property": "shifts of the vibrations at Γ with pressure", "method": {"name": "harmonic modes at Γ, from force constants by perturbation theory in r²SCAN, in cells with 2% less and more volume, with the shape and atoms relaxed", "program": "The DFT code, with our own scripts for the modes and their slopes", "known_error": "In our tests on 14 insulators without moments, half of 62 measured slopes, all under 10 cm⁻¹ per GPa, were met within 0.4, and nine in ten within 1.1."}, "notes": ["A Grüneisen parameter is −d ln ν/d ln V, and a slope is that times the frequency over the bulk modulus, both at zero pressure and 0 K.", "Under 50 cm⁻¹ neither a Grüneisen parameter nor a slope counts as a value, since a small error in the forces can change them much.", "In our tests, two codes' Grüneisen parameters differed by up to 0.15 for lines above 170 cm⁻¹, and mostly by up to 0.4 for those from 90 to 150, and none under 90 was compared. For a line near 90 cm⁻¹ that pressure softens fast, they were −5.9 and −4.4.", "Polar modes are taken at their transverse frequencies.", "The values leave out spin–orbit coupling.", "The remaining notes are on the crystal's structure and ground state.", "The gap in r²SCAN is typically 20 to 30% too narrow, by our tests."], "values": {"highest_mode_slope_cm-1_per_GPa": 4.8, "highest_mode_gruneisen_parameter": 0.68, "least_gruneisen_parameter_of_modes_from_50_cm-1": 0.6, "modes": [{"frequency_cm-1": 47, "symmetry": "Eg", "allowed_in": "Raman", "gruneisen_parameter": null, "slope_cm-1_per_GPa": null, "kinetic_energy_and_motion": "Ba 90%"}, {"frequency_cm-1": 64, "symmetry": "Eu", "allowed_in": "infrared", "gruneisen_parameter": 2.6, "slope_cm-1_per_GPa": 2.0, "kinetic_energy_and_motion": "Ba 71%, Hf 24%"}, {"frequency_cm-1": 72, "symmetry": "A2u", "allowed_in": "infrared", "gruneisen_parameter": 2.6, "slope_cm-1_per_GPa": 2.3, "kinetic_energy_and_motion": "Ba 69%, Hf 27%"}, {"frequency_cm-1": 73, "symmetry": "Eu", "allowed_in": "infrared", "gruneisen_parameter": 2.4, "slope_cm-1_per_GPa": 2.1, "kinetic_energy_and_motion": "Ba 93%"}, {"frequency_cm-1": 77, "symmetry": "A2g", "allowed_in": "neither Raman nor infrared", "gruneisen_parameter": 2.7, "slope_cm-1_per_GPa": 2.5, "kinetic_energy_and_motion": "Ba 100%"}, {"frequency_cm-1": 78, "symmetry": "A1g", "allowed_in": "Raman", "gruneisen_parameter": 3.2, "slope_cm-1_per_GPa": 3.0, "kinetic_energy_and_motion": "Ba 100%"}, {"frequency_cm-1": 79, "symmetry": "Eg", "allowed_in": "Raman", "gruneisen_parameter": 2.9, "slope_cm-1_per_GPa": 2.7, "kinetic_energy_and_motion": "Ba 100%"}, {"frequency_cm-1": 96, "symmetry": "A2u", "allowed_in": "infrared", "gruneisen_parameter": 2.8, "slope_cm-1_per_GPa": 3.2, "kinetic_energy_and_motion": "Ba 98%"}, {"frequency_cm-1": 103, "symmetry": "A1u", "allowed_in": "neither Raman nor infrared", "gruneisen_parameter": 2.3, "slope_cm-1_per_GPa": 2.9, "kinetic_energy_and_motion": "Ba 92%"}, {"frequency_cm-1": 106, "symmetry": "Eu", "allowed_in": "infrared", "gruneisen_parameter": 0.6, "slope_cm-1_per_GPa": 0.8, "kinetic_energy_and_motion": "Ba 65%, Hf 30%"}, {"frequency_cm-1": 112, "symmetry": "Eg", "allowed_in": "Raman", "gruneisen_parameter": 2.9, "slope_cm-1_per_GPa": 4.0, "kinetic_energy_and_motion": "Ba 97%"}, {"frequency_cm-1": 123, "symmetry": "A2g", "allowed_in": "neither Raman nor infrared", "gruneisen_parameter": 2.7, "slope_cm-1_per_GPa": 4.0, "kinetic_energy_and_motion": "Ba 92%"}, {"frequency_cm-1": 125, "symmetry": "Eu", "allowed_in": "infrared", "gruneisen_parameter": 2.8, "slope_cm-1_per_GPa": 4.2, "kinetic_energy_and_motion": "Ba 42%, Hf 38%, O 21%"}, {"frequency_cm-1": 130, "symmetry": "Eg", "allowed_in": "Raman", "gruneisen_parameter": 1.6, "slope_cm-1_per_GPa": 2.5, "kinetic_energy_and_motion": "Ba 97%"}, {"frequency_cm-1": 140, "symmetry": "Eu", "allowed_in": "infrared", "gruneisen_parameter": 2.9, "slope_cm-1_per_GPa": 4.9, "kinetic_energy_and_motion": "Ba 50%, O 29%, Hf 21%"}, {"frequency_cm-1": 149, "symmetry": "A1u", "allowed_in": "neither Raman nor infrared", "gruneisen_parameter": 1.3, "slope_cm-1_per_GPa": 2.3, "kinetic_energy_and_motion": "Hf 77%, O 17%; shifts HfO₆ groups"}, {"frequency_cm-1": 149, "symmetry": "A2g", "allowed_in": "neither Raman nor infrared", "gruneisen_parameter": 2.8, "slope_cm-1_per_GPa": 5.0, "kinetic_energy_and_motion": "O 88%; turns HfO₆ groups"}, {"frequency_cm-1": 177, "symmetry": "A2g", "allowed_in": "neither Raman nor infrared", "gruneisen_parameter": 0.97, "slope_cm-1_per_GPa": 2.0, "kinetic_energy_and_motion": "Ba 93%"}, {"frequency_cm-1": 185, "symmetry": "A2u", "allowed_in": "infrared", "gruneisen_parameter": 2.03, "slope_cm-1_per_GPa": 4.5, "kinetic_energy_and_motion": "O 84%, Ba 15%; bends HfO₆ groups"}, {"frequency_cm-1": 187, "symmetry": "A1g", "allowed_in": "Raman", "gruneisen_parameter": 2.74, "slope_cm-1_per_GPa": 6.2, "kinetic_energy_and_motion": "O 100%; turns HfO₆ groups"}, {"frequency_cm-1": 195, "symmetry": "A2u", "allowed_in": "infrared", "gruneisen_parameter": 2.14, "slope_cm-1_per_GPa": 5.0, "kinetic_energy_and_motion": "O 55%, Ba 36%"}, {"frequency_cm-1": 211, "symmetry": "Eg", "allowed_in": "Raman", "gruneisen_parameter": 2.02, "slope_cm-1_per_GPa": 5.1, "kinetic_energy_and_motion": "O 88%; turns HfO₆ groups"}, {"frequency_cm-1": 223, "symmetry": "Eu", "allowed_in": "infrared", "gruneisen_parameter": 0.97, "slope_cm-1_per_GPa": 2.6, "kinetic_energy_and_motion": "O 64%, Hf 32%; bends HfO₆ groups"}, {"frequency_cm-1": 228, "symmetry": "Eg", "allowed_in": "Raman", "gruneisen_parameter": 2.05, "slope_cm-1_per_GPa": 5.6, "kinetic_energy_and_motion": "O 97%; turns HfO₆ groups"}, {"frequency_cm-1": 236, "symmetry": "A1u", "allowed_in": "neither Raman nor infrared", "gruneisen_parameter": 1.44, "slope_cm-1_per_GPa": 4.1, "kinetic_energy_and_motion": "O 98%; bends HfO₆ groups"}, {"frequency_cm-1": 250, "symmetry": "A2u", "allowed_in": "infrared", "gruneisen_parameter": 0.75, "slope_cm-1_per_GPa": 2.3, "kinetic_energy_and_motion": "O 46%, Hf 41%; bends HfO₆ groups"}, {"frequency_cm-1": 266, "symmetry": "Eu", "allowed_in": "infrared", "gruneisen_parameter": 1.28, "slope_cm-1_per_GPa": 4.1, "kinetic_energy_and_motion": "O 89%; bends HfO₆ groups"}, {"frequency_cm-1": 288, "symmetry": "Eu", "allowed_in": "infrared", "gruneisen_parameter": 1.29, "slope_cm-1_per_GPa": 4.5, "kinetic_energy_and_motion": "O 89%; bends HfO₆ groups"}, {"frequency_cm-1": 317, "symmetry": "Eu", "allowed_in": "infrared", "gruneisen_parameter": 0.88, "slope_cm-1_per_GPa": 3.4, "kinetic_energy_and_motion": "O 92%; bends HfO₆ groups"}, {"frequency_cm-1": 331, "symmetry": "Eg", "allowed_in": "Raman", "gruneisen_parameter": 0.76, "slope_cm-1_per_GPa": 3.0, "kinetic_energy_and_motion": "O 99%; bends HfO₆ groups"}, {"frequency_cm-1": 335, "symmetry": "A2g", "allowed_in": "neither Raman nor infrared", "gruneisen_parameter": 0.8, "slope_cm-1_per_GPa": 3.2, "kinetic_energy_and_motion": "O 98%; bends HfO₆ groups"}, {"frequency_cm-1": 346, "symmetry": "A1u", "allowed_in": "neither Raman nor infrared", "gruneisen_parameter": 1.0, "slope_cm-1_per_GPa": 4.2, "kinetic_energy_and_motion": "O 84%; stretches Hf–O antisymmetrically"}, {"frequency_cm-1": 361, "symmetry": "Eu", "allowed_in": "infrared", "gruneisen_parameter": 1.11, "slope_cm-1_per_GPa": 4.8, "kinetic_energy_and_motion": "O 99%; stretches Hf–O antisymmetrically"}, {"frequency_cm-1": 362, "symmetry": "A2u", "allowed_in": "infrared", "gruneisen_parameter": 1.08, "slope_cm-1_per_GPa": 4.7, "kinetic_energy_and_motion": "O 98%; stretches Hf–O antisymmetrically"}, {"frequency_cm-1": 365, "symmetry": "Eg", "allowed_in": "Raman", "gruneisen_parameter": 0.8, "slope_cm-1_per_GPa": 3.5, "kinetic_energy_and_motion": "O 100%; bends HfO₆ groups"}, {"frequency_cm-1": 420, "symmetry": "Eg", "allowed_in": "Raman", "gruneisen_parameter": 1.09, "slope_cm-1_per_GPa": 5.5, "kinetic_energy_and_motion": "O 100%; stretches Hf–O antisymmetrically"}, {"frequency_cm-1": 423, "symmetry": "Eu", "allowed_in": "infrared", "gruneisen_parameter": 1.04, "slope_cm-1_per_GPa": 5.3, "kinetic_energy_and_motion": "O 96%"}, {"frequency_cm-1": 425, "symmetry": "A1g", "allowed_in": "Raman", "gruneisen_parameter": 0.77, "slope_cm-1_per_GPa": 4.0, "kinetic_energy_and_motion": "O 100%; bends HfO₆ groups"}, {"frequency_cm-1": 442, "symmetry": "A1u", "allowed_in": "neither Raman nor infrared", "gruneisen_parameter": 0.91, "slope_cm-1_per_GPa": 4.8, "kinetic_energy_and_motion": "O 100%; bends HfO₆ groups"}, {"frequency_cm-1": 448, "symmetry": "Eg", "allowed_in": "Raman", "gruneisen_parameter": 0.92, "slope_cm-1_per_GPa": 5.0, "kinetic_energy_and_motion": "O 99%; stretches Hf–O antisymmetrically"}, {"frequency_cm-1": 576, "symmetry": "A2g", "allowed_in": "neither Raman nor infrared", "gruneisen_parameter": 0.66, "slope_cm-1_per_GPa": 4.5, "kinetic_energy_and_motion": "O 99%; stretches Hf–O symmetrically"}, {"frequency_cm-1": 583, "symmetry": "A1g", "allowed_in": "Raman", "gruneisen_parameter": 0.68, "slope_cm-1_per_GPa": 4.8, "kinetic_energy_and_motion": "O 100%; stretches Hf–O symmetrically"}], "bulk_modulus_GPa": 83, "percent_change_of_axes_for_1_percent_of_volume": {"a": 0.38, "c": 0.25}}, "structure": {"cell": {"a": 10.391, "c": 12.909}, "sites": [["Ba", "6a", 0, 0, 0.25], ["Ba", "18e", 0.3612, 0, 0.25], ["Hf", "6b", 0, 0, 0], ["O", "36f", 0.0229, 0.1762, 0.4043]], "relaxed_in": "r²SCAN", "starting_structure": "a calculated one from the Alexandria database"}, "ground_state": {"method": "r²SCAN", "program": "dft", "energy_above_hull_meV_per_atom": 58, "magnetic_order": "none"}, "notes_on_the_results": {"notes": ["A separate calculation of its harmonic spectrum, by frozen waves, found no imaginary mode at its own wavevectors."]}, "run_times": {"this_property": ["r²SCAN relaxation in a fixed cell, 5 runs (22 atoms, 108 k-points): from 10 s (1 step) to 19 s (5 steps) on 16 vCPUs (AMD EPYC), summing to 70 s.", "r²SCAN DFPT Γ-point phonons with their ground state, 3 runs (22 atoms, 3×3×3 k-mesh): 24 to 33 s each on 16 vCPUs, summing to 89 s.", "Together these used 42 vCPU-minutes."]}}